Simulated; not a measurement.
{"formula": "ScRhIn", "space_group": "Cmcm", "property": "electric field gradients and quadrupole couplings", "method": {"name": "r²SCAN", "program": "dft", "known_error": "In our tests on 74 crystals, 83 quadrupole couplings of various elements lay typically 10% from the measured ones, and within 25% four times in five, though small ones can be far off."}, "notes": ["The gradients are for atoms at rest. Vzz is the tensor's principal value of largest size. A coupling is the size of eQVzz/h, for the isotope's tabulated quadrupole moment Q (Stone, IAEA, INDC(NDS)-0833, 2021).", "Spin–orbit coupling is left out, which can move the gradients at and beside In. In our tests it moved some heavy elements' by next to nothing, and Bi's in Bi₂Se₃ by over half."], "caution": "Some of these results are doubtful; see the notes after them.", "structure": {"cell": {"a": 4.275, "b": 11.977, "c": 4.411}, "sites": [["Sc", "4c", 0, 0.113, 0.25], ["Rh", "4c", 0, 0.7553, 0.25], ["In", "4c", 0, 0.4, 0.25]], "relaxed_in": "r²SCAN", "starting_structure": "a calculated one from the Alexandria database"}, "values": {"sites": {"Sc": {"Vzz_1e21_V_per_m2": -0.87, "asymmetry": 0.36, "isotope": "45Sc", "quadrupole_coupling_size_MHz": 4.65, "highest_NQR_line_MHz": 0.983}, "Rh": {"Vzz_1e21_V_per_m2": -0.87, "asymmetry": 0.74}, "In": {"Vzz_1e21_V_per_m2": -5.74, "asymmetry": 0.82, "Vzz_axis": "along a", "isotope": "115In", "quadrupole_coupling_size_MHz": 107, "highest_NQR_line_MHz": 16.8}}}, "ground_state": {"method": "r²SCAN", "program": "dft", "energy_above_hull_meV_per_atom": 73, "magnetic_order": "none"}, "notes_on_the_results": {"notes": ["By Löwdin's projections, In's p orbital along the axis of Vzz holds 0.90 electrons, and the two across it 0.78 each on average. These counts move charge from anions to cations, so they compare only between sites with like neighbours, and to about 0.03 electron. In our tests an imbalance of under 0.2 electron followed the gradient poorly.", "At Sc and Rh, a coarser mesh of k-points may change the gradient by up to a quarter, or by 0.04 × 10²¹ V/m² where it is small.", "Where the asymmetry is near 1, Vzz's sign and axis say little."]}, "run_times": {"this_property": ["r²SCAN single point with electric field gradients (6 atoms, 3,528 k-points): 8 s on 16 vCPUs (AMD EPYC).", "r²SCAN single point with electric field gradients (6 atoms, 1,728 k-points): 41 s on 4 vCPUs (Intel Xeon).", "r²SCAN single point (6 atoms, 864 k-points): 25 s on 4 vCPUs (Intel Xeon).", "Together these used 6.5 vCPU-minutes."]}}